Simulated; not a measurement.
{"formula": "Gd3NCl6", "space_group": "P-1", "property": "Bader charges", "method": {"name": "r²SCAN, with Bader's analysis of the density", "program": "our DFT code", "known_error": "In our tests on over 100 crystals, our DFT code's and VASP's mean charges of an element differed by 0.01 e in the median, and by about 0.3 e at most, in perchlorates, where our DFT code's match a calculation with all the electrons."}, "notes": ["Sites are numbered by element in the order of the structure's list, and are given only where an element's atoms differ by 0.05 e or more.", "A Bader charge is not an oxidation state: in a salt it's usually smaller, and in an alloy it also counts how the atoms share the space.", "Our own script averages the atoms' charges, and gives any maximum of the density on a bond between two like atoms of a non-metal or metalloid to those atoms.", "The remaining notes are on the crystal's structure and ground state.", "The gap of a halide in r²SCAN is typically 25 to 35% too narrow, by our tests.", "r²SCAN can choose the wrong magnetic order, or give one to a crystal that really has none."], "caution": "The crystal's structure or ground state is in some doubt; see the notes after the results.", "values": {"mean_charges_e": {"Gd": 2.05, "N": -1.69, "Cl": -0.74}, "charges_of_unlike_sites_e": {"Cl1": -0.77, "Cl2": -0.77, "Cl3": -0.74, "Cl4": -0.75, "Cl5": -0.7, "Cl6": -0.73, "Cl7": -0.77}, "mean_basin_volumes_Å3": {"Gd": 16.2, "N": 15.1, "Cl": 29.5}}, "structure": {"cell": {"a": 7.13, "b": 8.183, "c": 9.791, "alpha": 75.6, "beta": 70.98, "gamma": 65.33}, "sites": [["Gd", "2i", 0.2597, 0.0829, 0.1254], ["Gd", "2i", 0.2822, 0.0676, 0.7232], ["Gd", "2i", 0.4108, 0.4114, 0.8152], ["N", "2i", 0.408, 0.1308, 0.8789], ["Cl", "1a", 0, 0, 0], ["Cl", "1c", 0, 0.5, 0], ["Cl", "2i", 0.1653, 0.7618, 0.2886], ["Cl", "2i", 0.1764, 0.7795, 0.7042], ["Cl", "2i", 0.2859, 0.3938, 0.5916], ["Cl", "2i", 0.3017, 0.0818, 0.4096], ["Cl", "2i", 0.4685, 0.3217, 0.1044]], "relaxed_in": "r²SCAN", "starting_structure": "a calculated one from the Materials Project"}, "ground_state": {"method": "r²SCAN", "program": "our DFT code", "energy_above_hull_meV_per_atom": 0, "magnetic_order": "antiferromagnetic", "kind_of_order_is_decided_in_this_method": false}, "notes_on_the_results": {"notes": ["The remaining notes are on the crystal's structure and ground state.", "The magnetic order is undecided, since the lowest states are too close to rank with confidence."]}, "run_times": {"this_property": ["Our DFT code, r²SCAN single point with Bader charges (20 atoms, 90 k-points, spin-polarised): 2.5 min on 16 vCPUs (AMD EPYC)."]}}